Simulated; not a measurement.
{"formula": "Ti3O3N2", "space_group": "Cmcm", "property": "band gap's change with temperature", "method": {"name": "the non-adiabatic theory of Allen, Heine and Cardona, with r²SCAN's electrons and harmonic phonons from displaced atoms in a supercell, and a learned potential's thermal expansion", "program": "VASP 6.6.1, with our DFT code for the Born charges, the electronic permittivity and the expansion's effect on the gap; UPET 0.3.1 for the learned potentials; phonopy 4.13.0 to test the phonons; and our own scripts for the force constants, the longest polar waves, Fröhlich's estimate and the expansion", "known_error": "In our tests on tetrahedral group IV, III–V and II–VI semiconductors, 12 slopes near 300 K were typically 12% off measurement, mostly too gentle, and 15 zero-point shifts 40% off (most against the values in Miglio et al., arXiv:2011.12765), mostly too large in size, but other crystals may err far more: in LiH the method missed nearly all of the gap's measured fall from 0 to 300 K."}, "notes": ["Each shift, and each change of the cell, is from the static crystal, whose atoms are at rest. A band edge's shift is positive upward in energy. The edges' wave vectors are the ground state's, and a real or warm crystal may order its valleys otherwise. Excitons, spin–orbit coupling and the phonons' anharmonicity are left out.", "The thermal expansion is by the quasi-harmonic approximation to first order, in the learned potential PET-OMAD, on a structure that the potential relaxed and DFT didn't. Its strains are put on the cell that is given, and DFT gives their effect on the gap.", "Such potentials' expansions are typically 10 to 20% off measurement, and sometimes far more, and they often err on which axis expands more.", "The phonons were calculated in one supercell, of 80 atoms and with one wave vector for its electrons, and interpolated to a mesh of 20×20×8, with a correction for longer polar waves.", "A broadening of the levels by 20 meV leaves the polar phonons' part of the slope unsure by about 20%, and usually too steep.", "Fröhlich's binding, αħω, is what the field of the polar phonons alone would give a carrier at its band edge, and is only for comparison. Its mass is the square of the mean of √m over directions and over the edge's bands, a polar phonon's energy from the edge.", "A band edge's k is in the reciprocal vectors of the cell that is given.", "The gap at 300 K is the ground state's gap plus the shift, so it has that gap's error.", "The remaining notes are on the crystal's structure and ground state.", "The gap in r²SCAN is typically 20 to 30% too narrow, by our tests."], "values": {"slope_at_300_K_meV_per_K": -0.03, "zero_point_shift_meV": -253, "shift_at_300_K_meV": -245, "change_from_0_to_300_K_meV": 8, "band_gap_at_300_K_in_r²SCAN_eV": 1.62, "by_vibrations_at_a_fixed_lattice": {"slope_at_300_K_meV_per_K": -0.01, "zero_point_shift_meV": -247, "shift_at_300_K_meV": -236}, "by_thermal_expansion": {"slope_at_300_K_meV_per_K": -0.02, "zero_point_shift_meV": -7, "shift_at_300_K_meV": -10}, "valence_edge_at_a_fixed_lattice": {"at": "Γ", "slope_at_300_K_meV_per_K": -0.01, "zero_point_shift_meV": 114, "shift_at_300_K_meV": 105}, "conduction_edge_at_a_fixed_lattice": {"at": "the zone-boundary point k = (0, 1, 0)", "slope_at_300_K_meV_per_K": -0.02, "zero_point_shift_meV": -133, "shift_at_300_K_meV": -130}, "frohlich_coupling": {"hole": 1.2, "electron": 1.5}, "frohlich_binding_meV": {"hole": 113, "electron": 138}, "frohlich_mass_m_e": {"hole": 0.97, "electron": 1.4}, "mean_electronic_permittivity": 7.7, "mean_static_permittivity": 36.3, "mean_polar_phonon_meV": 91, "mean_phonon_meV": 51, "rms_displacement_along_one_axis_pm": {"N": {"0 K": 5.0, "300 K": 6.4}, "O": {"0 K": 5.7, "300 K": 8.0}, "Ti": {"0 K": 3.9, "300 K": 6.1}}, "volume_change_in_a_learned_potential_percent": {"0 K": 0.91, "300 K": 1.46}, "axes_change_at_300_K_in_a_learned_potential_percent": {"a": 0.33, "b": 0.52, "c": 0.61}}, "structure": {"cell": {"a": 3.814, "b": 9.749, "c": 9.833}, "sites": [["Ti", "4c", 0, 0.1992, 0.25], ["Ti", "8f", 0, 0.1433, 0.5528], ["O", "4c", 0, 0.7511, 0.25], ["O", "8f", 0, 0.0449, 0.118], ["N", "8f", 0, 0.3071, 0.0772]], "relaxed_in": "r²SCAN", "starting_structure": "a calculated one from the Materials Project"}, "ground_state": {"method": "r²SCAN", "program": "our DFT code", "energy_above_hull_meV_per_atom": 14, "band_gap_eV": 1.86, "magnetic_order": "none"}, "notes_on_the_results": {"notes": ["A second learned potential, PET-MAD, gives its own expansion, likewise of a structure that it relaxed, which moves the gap by −5 meV at 0 K and −7 meV at 300 K, with a slope of −0.014 meV/K.", "Halving that mesh moves the shifts at 0 and 300 K by 7 and 8 meV, and the slope by 0.02 meV/K.", "In VASP's runs for the vibrations, the gap between the wave vectors of the ground state's edges is 1.89 eV before any shift."]}, "run_times": {"this_property": ["Our DFT code, r²SCAN single point, 8 runs (16 atoms): from 16 s (80 k-points) to 21 s (240 k-points) on 4 vCPUs, summing to 2.4 min.", "Our DFT code, r²SCAN DFPT permittivity and Born charges with their ground state (16 atoms, 80 k-points, further k-points of its own for the field's response): 17 s on 16 vCPUs (AMD EPYC).", "The learned potential PET-OMAD, relaxation, and quasi-harmonic phonons in supercells (16-atom unit cell): 2.4 min on 4 vCPUs (Intel Xeon).", "Our DFT code, r²SCAN single point with band energies, 9 runs (16 atoms, 48 k-points): from 7 s (bands at 4 k-points) to 15 s (bands at 44 k-points) on 4 vCPUs (AMD EPYC), summing to 1.9 min.", "The learned potential PET-MAD, relaxation, and quasi-harmonic phonons in supercells (16-atom unit cell): 5.1 min on 4 vCPUs (AMD EPYC)."]}}